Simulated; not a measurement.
{"formula": "FeRhIr2", "space_group": "P4/mmm", "property": "orbital make-up of the electronic states", "method": {"name": "r²SCAN, with Löwdin's projections of the states", "program": "our DFT code", "known_error": "In our tests on 61 crystals, our DFT code and VASP agreed within 0.05 eV on a centre and 1 point on a share nine times in ten, but another choice of orbitals often changes a share by 10 to 60% of itself, and typically moves a centre by 0.1 eV, or by 0.3 for an early metal's d and 0.7 for a metal's p."}, "notes": ["Our DFT code projects the states on free atoms' orbitals, made orthogonal by Löwdin's method, and our own script averages over energy, so counts and shares are approximate.", "A shell's centre is the mean energy of the middle 80% of its filled states, over all its element's atoms, and its marks are the means around their 10% and 90% points. Its count includes its share of the bonds, so a formally empty shell has one too.", "Energies are from the Fermi level, and states are counted down to −12 eV. A shell may have gaps between its marks, so its centre is a mean and needn't be a level. Weight in a distant band can pull a mark far out, and the centre too.", "Densities of states are of both spins, and are converged to about 5%, except beside narrow peaks and in dips. Those at the Fermi level are averaged over about 0.1 eV, so beside a steep edge they take in its tail.", "The rest of the states lies in shells that aren't named, such as most elements' outer s, or in no orbital, as between the atoms. Most metals' empty p shells aren't projected on, so their neighbours' counts and shares take in part of that weight.", "These states are calculated without spin–orbit coupling, which would split Ir 5d.", "The remaining notes are on the crystal's structure and ground state.", "r²SCAN puts the magnetic metals Cr, Fe and Co too low in energy beside many of their compounds, so one that has been made can seem unstable, most of all where that element is among its competing phases.", "r²SCAN can give a metal moments that are too large, or that the real one lacks, and can choose the wrong order."], "structure": {"cell": {"a": 2.712, "c": 7.381}, "sites": [["Fe", "1a", 0, 0, 0], ["Rh", "1b", 0, 0, 0.5], ["Ir", "2h", 0.5, 0.5, 0.2402]], "relaxed_in": "r²SCAN", "starting_structure": "a calculated one from the Alexandria database"}, "values": {"filled_shells": {"Fe 3d": {"electrons_per_atom": 6.5, "centre_eV": -3.57, "lower_mark_eV": -5.8, "upper_mark_eV": -1.1}, "Rh 4d": {"electrons_per_atom": 8.1, "centre_eV": -3.24, "lower_mark_eV": -6.0, "upper_mark_eV": -0.7}, "Ir 5d": {"electrons_per_atom": 7.9, "centre_eV": -3.56, "lower_mark_eV": -6.1, "upper_mark_eV": -0.8}}, "states_at_the_fermi_level_per_eV_per_atom": 0.88, "mean_states_per_eV_per_atom_in_ranges_from_the_fermi_level": {"−1.5 to 0 eV": 1.0, "−0.3 to 0 eV": 0.9, "0 to 0.3 eV": 0.88, "0 to 1.5 eV": 1.09}, "shares_at_the_fermi_level_percent": {"Ir 5d": 51, "Rh 4d": 26, "Fe 3d": 16, "the rest": 8}, "states_at_the_fermi_level_per_eV_per_atom_of_its_element": {"Fe 3d": 0.55, "Rh 4d": 0.92, "Ir 5d": 0.89}}, "ground_state": {"method": "r²SCAN", "program": "our DFT code", "energy_above_hull_meV_per_atom": 53, "magnetic_order": "antiferromagnetic"}, "notes_on_the_results": {"notes": ["Within 1.5 eV of the Fermi level the density of states, per eV and atom and averaged over about 0.1 eV, is highest (1.62) at +1.30 eV. Within 1.5 eV of the Fermi level it is lowest (0.80) at +0.35 eV."]}, "run_times": {"this_property": ["Our DFT code, r²SCAN single point with density of states (8 atoms, 405 k-points, 2,601-point k-mesh for the density of states, spin-polarised): 19 s on 16 vCPUs (Intel Xeon)."]}}